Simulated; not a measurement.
{"reaction": "[Ga(H₂O)₆]³⁺ + C₂H₃N₄⁻ ⇌ [Ga(C₂H₄N₄)(OH)(H₂O)₄]²⁺ + H₂O", "what": "Binding of C₂H₃N₄⁻, to give Ga(III) with 1 × 3-amino-1,2,4-triazole, at a net charge of +2", "ligand": {"name": "3-amino-1,2,4-triazole", "as_a_neutral_molecule": "C₂H₄N₄", "SMILES_without_its_movable_protons,_and_with_its_donors_numbered": "c1[n:3]c(N)[n-:1][n:2]1"}, "about": "An equilibrium in water at 25 °C and infinite dilution, of the sort that decides what wet etches, cleans and polishes dissolve and keep in solution. A complex here has one central atom, and is given in its lowest form found, with whatever number of bound waters that has. Ions and ligands are crossed to fill series, so many of these species would really precipitate, polymerise or react further, or form too slowly to be seen, and none of that is considered.", "series": ["Binding of C₂H₃N₄⁻, to give M(III) with 1 × 3-amino-1,2,4-triazole, at a net charge of +2", "Binding of L, with a charge of −1, to give Ga(III) with 1 × L, at a net charge of +2", "Binding of C₂H₃N₄⁻, to give Ga(III) with n × 3-amino-1,2,4-triazole, at a net charge of +3 − n"], "method": {"solvent": "There are two models of the water, both inside a continuum. The fuller one gives each solute 12 explicit outer waters, beyond any that are bound to its centre. The other has no outer waters. The continuum has no hydrogen bonds, and hydrates small or highly charged ions too weakly, so without outer waters a reaction that neutralises charge is often too favourable by many powers of ten.", "structures": "The learned potential OrbMol-v2, with a cheap continuum and corrections from DFT, searched the number of bound waters, the donors, the protons' places, the shape and the conformation. The lowest forms were then relaxed in B3LYP-D4 by PySCF, in C-PCM water with SMD's radii, with def2-SVP on H to F, def2-TZVP on heavier atoms (less the main groups' f functions), and diffuse functions on N, chalcogens and halogens. They were ranked by their free energy in ωB97M-V, the main method, less 8 kJ/mol for each bound water, which is our estimate of its gain from outer waters. The lowest was given outer waters, as were any close second and any likely form with one or two more bound waters, which may last only among outer ones. The lowest of those was then taken, by that method and the potential's vibrations, or by DFT's own where those were in doubt. It's used in every method. The model with no outer waters uses the form from which that cluster was begun, which needn't be its own lowest. Except under its clusters, a species is described below as it is with no outer waters.", "outer_waters": "The learned potential searched about 250 arrangements of the outer waters on that form, and B3LYP-D4 relaxed the whole of the likeliest cluster in which the solute keeps its protons and ligands. Its vibrations are from one-sided differences of DFT's forces, less the potential's estimate of their anharmonic error. A solute X has the chemical potential of X(H₂O)₁₂, less that of (H₂O)₁₂ at a twelfth of the liquid's concentration. One minimum so stands for the liquid's many arrangements. Bound waters may come off as it relaxes, which leaves more than 12 outer ones, and those further ones are subtracted at water's own chemical potential. The solute's conformation isn't searched again among the waters, so it may keep an inner hydrogen bond that they would really open. A free ligand, or an ion with only water's ligands, usually has the mean of two or three independent searches. Any CCSD(T) value with outer waters is ωB97M-V's, plus what CCSD(T) changes in the reaction without them, in which each proton is for this counted as H₃O⁺ less H₂O. There is none if a species has another form among the waters.", "free_energies": "All methods share the terms for nuclear motion: a rigid rotor with B3LYP-D4's unscaled harmonic vibrations, from differences of its forces, with Grimme's free-rotor entropy for modes under about 100 cm⁻¹. Small imaginary wavenumbers, which waters' nearly free turns often give, count as real. The terms include the spin's multiplicity and the symmetry number, which for a complex and its clusters is that of its donors on the nearest ideal polyhedron, halved if it's chiral and its ligand isn't. A linear complex has the whole molecule's, if that is larger. Other forms, conformers and orbital degeneracy aren't counted. Solutes are at 1 mol/L, and water is the pure liquid.", "energies": "Final energies are single points by PySCF, in the def2-TZVPD basis with density fitting, in SMD's continuum of water at 25 °C, with SMD18's radii for Br and I and at least 2 Å for each metal. Elements past Kr have def2's scalar-relativistic core potentials, and there is no other relativity, no spin–orbit coupling and no counterpoise correction. The second continuum is C-PCM, with 1.2 times the van der Waals radii (1.32 Å for H, and at least 2.4 Å for metals) and no surface tensions. The values in a vacuum are on the same structures. There most ions with two or more negative charges don't bind their last electrons, which only the basis holds in. CCSD(T) is a composite estimate of its basis limit in a vacuum, with ωB97M-V's solvation energy added: Hartree–Fock in quadruple zeta, MP2's correlation extrapolated from triple and quadruple zeta (both by PySCF), and Psi4's DLPNO-CCSD(T) less its local MP2 in triple zeta, with its normal cut-offs, but for a tight one on pairs and looser ones on triples. The bases are jun-cc-pV(n+d)Z for H, B to F and Al to Cl, cc-pwCVnZ for the d block, and aug-cc-pwCVnZ less its highest diffuse shell for the heavier p block, with core potentials from Cu on. The d block's outer cores and the heavier p block's d shells are correlated, and other cores are frozen. On 14 small reactions of ours, the local approximation was 0.014 eV (0.6% of their mean size) from canonical CCSD(T) on average, and at most 0.04 eV (3%), and bound every complex a little too weakly.", "water": "With outer waters, a water molecule's chemical potential is the step from (H₂O)₁₂ to (H₂O)₁₃, by the means of about 16 searches of each. Without them, it's that of one molecule in the continuum, at 55.34 mol/L.", "properties": "Charges, spins and Wiberg's bond orders are of ωB97M-V's orbitals in SMD, in intrinsic atomic orbitals that are built on the free atoms' Hartree–Fock orbitals. The frontier levels are that calculation's too, where the lowest empty one is often a diffuse state, and the dipole is about the centre of mass.", "tests": "Of 464 species that were searched again with twice the starts, 13 came out over 14 kJ/mol lower with outer waters, which is 2.5 powers of ten in a constant, and 13 as much higher. The largest fall was 25 kJ/mol. Of 925 searches of outer waters on ions that had several, 1 ended over 25 kJ/mol above their middle one, or the lower of two. Such a stray is left out, but wouldn't be noticed in a complex with a ligand, which nearly always has only one. In 189 reactions with no outer waters, ωB97M-V/def2-QZVPPD was 2.9 kJ/mol from the main method on average (4.2% of their free energies' mean size). In 189 reactions with no outer waters, ωB97M-V by Psi4 was 0.9 kJ/mol from the main method on average (1.3% of their free energies' mean size).", "runs": "The runs below include those on rival forms, whose warnings needn't apply to the forms that are used."}, "results": [{"model": "with 12 outer waters", "equation": "[Ga(H₂O)₆]³⁺ + C₂H₃N₄⁻ ⇌ [Ga(C₂H₄N₄)(OH)(H₂O)₄]²⁺ + H₂O", "known_error": "Against 553 binding constants that were measured, or follow from measured constants, ωB97M-V's values with 12 outer waters were 2.5 powers of ten off on average (50% of their mean size), with a mean error of +1.8. The other methods' average misses were: PBE0-D3(BJ) 3.3, r²SCAN-D4 2.9, CCSD(T) 2.5 (on 131). Between like-charged cases that differ only in the ion or the ligand, the 2741 changes were off by 67% of their measured mean size, and 92% of the 1754 of a power of ten or more had the right sign. Within one oxidation state, the 2708 changes were off by 67% of their measured mean size, and 92% of the 1736 of a power of ten or more had the right sign. The check of ωB97M-V, whose marks were 2 powers of ten, 50% and 85%, was missed. For the 270 with a ligand that we class, like this one, as binding by one donor, the mean error was +0.3, with a standard deviation of 1.9. For the 51 with this case's charges, the mean error was +0.3, with a standard deviation of 2.1. For the 7 with this ion, the mean error was +3.3, with a standard deviation of 3.2. Too few have this ligand to give an error for those.", "scatter": "Independent searches of one solute's outer waters scatter by about 6 kJ/mol, which here is a standard deviation of about 1.3 in the value.", "log₁₀ K of binding": {"ωB97M-V": 12.0, "PBE0-D3(BJ)": 11.9, "r²SCAN-D4": 11.5, "CCSD(T)": 11.6}, "agreement": "The 4 methods agree in sign, and span 0.5, or 4% of ωB97M-V's value. They share the structures and the model of the water, whose errors aren't in that spread."}, {"model": "with no outer waters", "equation": "[Ga(H₂O)₆]³⁺ + C₂H₃N₄⁻ ⇌ [Ga(C₂H₄N₄)(OH)(H₂O)₄]²⁺ + H₂O", "known_error": "Against 553 binding constants that were measured, or follow from measured constants, ωB97M-V's values with no outer waters were 9.3 powers of ten off on average (185% of their mean size), with a mean error of +9.3. The other methods' average misses were: PBE0-D3(BJ) 10.0, r²SCAN-D4 10.1, LC-ωPBE-D3(BJ) 10.4, CCSD(T) 9.1 (on 188). Between like-charged cases that differ only in the ion or the ligand, the 2741 changes were off by 121% of their measured mean size, and 93% of the 1754 of a power of ten or more had the right sign. Within one oxidation state, the 2708 changes were off by 120% of their measured mean size, and 93% of the 1736 of a power of ten or more had the right sign. The check of ωB97M-V, whose marks were 2 powers of ten, 50% and 85%, was missed. For the 270 with a ligand that we class, like this one, as binding by one donor, the mean error was +6.9, with a standard deviation of 5.1. For the 51 with this case's charges, the mean error was +10.5, with a standard deviation of 5.4. For the 7 with this ion, the mean error was +16.2, with a standard deviation of 8.6. Too few have this ligand to give an error for those.", "log₁₀ K of binding": {"ωB97M-V": 24.0, "PBE0-D3(BJ)": 25.9, "r²SCAN-D4": 25.3, "LC-ωPBE-D3(BJ)": 26.4, "CCSD(T)": 23.6}, "agreement": "The 5 methods agree in sign, and span 2.8, or 12% of ωB97M-V's value. They share the structures and the model of the water, whose errors aren't in that spread.", "in_another_continuum": {"ωB97M-V in C-PCM": 34.9}}], "free_energy's_parts_kJ_per_mol": {"ωB97M-V energy in a vacuum": -1553.2, "ωB97M-V SMD solvation": 1402.9, "B3LYP-D4 nuclear motion, with spin and symmetry": 13.0, "total with no outer waters": -137.3, "ωB97M-V change to the model with outer waters": 68.7, "total with 12 outer waters": -68.6}, "species": [{"species": "[Ga(H₂O)₆]³⁺", "spin": "singlet", "coordination_number": 6, "shape": "octahedral", "bonds_to_the_centre": [{"donor": "H₂O", "B3LYP-D4_lengths_Å": [1.991, 1.992, 1.993, 1.997, 1.997, 1.997], "ωB97M-V_bond_orders": [0.4, 0.4, 0.4, 0.41, 0.41, 0.41]}], "ωB97M-V_charges_e": {"Ga": 1.45, "H₂O, on average": 0.26}, "most_positive_proton": {"on": "O", "ωB97M-V_charge_e": 0.459, "B3LYP-D4_bond_length_Å": 0.974}, "ωB97M-V_levels_eV": {"highest filled": -13.334, "lowest empty": 0.024}, "ωB97M-V_dipole_D": 5.44, "ωB97M-V_SMD_solvation_energy_kJ_per_mol": -2002.0, "CCSD_T1_diagnostic": 0.0099, "B3LYP-D4_zero_point_energy_kJ_per_mol": 399.4, "symmetry_number": 24, "searched": {"relaxations by the learned potential": 264, "constitutions ranked by DFT": 7, "forms that DFT began to relax": 4}, "its_clusters_with_outer_waters": [{"hydrogen_bonds_given_to_the_outer_waters": 12, "hydrogen_bonds_taken_from_them": 1, "ωB97M-V_charge_on_them_e": 1.03, "B3LYP-D4_bonds_to_the_centre_Å": {"H₂O": [1.981, 1.985, 1.989, 1.994, 2.031, 2.034]}, "ωB97M-V_chemical_potential_less_that_with_no_outer_waters_kJ_per_mol": -91.6}, {"hydrogen_bonds_given_to_the_outer_waters": 12, "hydrogen_bonds_taken_from_them": 2, "ωB97M-V_charge_on_them_e": 1.04, "B3LYP-D4_bonds_to_the_centre_Å": {"H₂O": [1.981, 1.982, 1.991, 1.997, 2.013, 2.026]}, "ωB97M-V_chemical_potential_less_that_with_no_outer_waters_kJ_per_mol": -92.7}, {"hydrogen_bonds_given_to_the_outer_waters": 12, "hydrogen_bonds_taken_from_them": 1, "ωB97M-V_charge_on_them_e": 1.04, "B3LYP-D4_bonds_to_the_centre_Å": {"H₂O": [1.988, 1.988, 1.991, 1.993, 2.008, 2.031]}, "ωB97M-V_chemical_potential_less_that_with_no_outer_waters_kJ_per_mol": -103.5}]}, {"species": "C₂H₃N₄⁻", "spin": "singlet", "most_positive_proton": {"on": "N", "ωB97M-V_charge_e": 0.317, "B3LYP-D4_bond_length_Å": 1.018}, "ωB97M-V_most_negative_donor's_charge_e": -0.63, "ωB97M-V_levels_eV": {"highest filled": -7.702, "lowest empty": 1.416}, "ωB97M-V_dipole_D": 4.7, "ωB97M-V_SMD_solvation_energy_kJ_per_mol": -287.4, "CCSD_T1_diagnostic": 0.0137, "B3LYP-D4_zero_point_energy_kJ_per_mol": 166.2, "symmetry_number": 1, "searched": {"relaxations by the learned potential": 132, "constitutions ranked by DFT": 1, "forms that DFT began to relax": 2}, "its_clusters_with_outer_waters": [{"hydrogen_bonds_given_to_the_outer_waters": 1, "hydrogen_bonds_taken_from_them": 5, "ωB97M-V_charge_on_them_e": -0.44, "ωB97M-V_chemical_potential_less_that_with_no_outer_waters_kJ_per_mol": -9.5}, {"hydrogen_bonds_given_to_the_outer_waters": 2, "hydrogen_bonds_taken_from_them": 5, "ωB97M-V_charge_on_them_e": -0.41, "ωB97M-V_chemical_potential_less_that_with_no_outer_waters_kJ_per_mol": -6.8}, {"hydrogen_bonds_given_to_the_outer_waters": 2, "hydrogen_bonds_taken_from_them": 6, "ωB97M-V_charge_on_them_e": -0.43, "ωB97M-V_chemical_potential_less_that_with_no_outer_waters_kJ_per_mol": -11.6}]}, {"species": "[Ga(C₂H₄N₄)(OH)(H₂O)₄]²⁺", "spin": "singlet", "coordination_number": 6, "shape": "octahedral", "opposite_each_other": ["H₂O and H₂O", "H₂O and OH", "H₂O and ring N (like atom 1) of C₂H₄N₄"], "bonds_to_the_centre": [{"donor": "ring N (like atom 1) of C₂H₄N₄", "B3LYP-D4_lengths_Å": [2.006], "ωB97M-V_bond_orders": [0.48]}, {"donor": "OH", "B3LYP-D4_lengths_Å": [1.861], "ωB97M-V_bond_orders": [0.65]}, {"donor": "H₂O", "B3LYP-D4_lengths_Å": [2.051, 2.071, 2.075, 2.082], "ωB97M-V_bond_orders": [0.36, 0.34, 0.34, 0.35]}], "ωB97M-V_charges_e": {"Ga": 1.32, "C₂H₄N₄": 0.37, "H₂O, on average": 0.21, "OH": -0.53}, "the_ligands'_movable_protons_are_on": {"ring N (like atom 3)": 1}, "most_positive_proton": {"on": "O", "ωB97M-V_charge_e": 0.446, "B3LYP-D4_bond_length_Å": 0.973}, "ωB97M-V_levels_eV": {"highest filled": -9.262, "lowest empty": 0.304}, "ωB97M-V_dipole_D": 5.9, "ωB97M-V_SMD_solvation_energy_kJ_per_mol": -855.7, "CCSD_T1_diagnostic": 0.0127, "B3LYP-D4_zero_point_energy_kJ_per_mol": 504.4, "symmetry_number": 1, "searched": {"relaxations by the learned potential": 176, "constitutions ranked by DFT": 32, "forms that DFT began to relax": 9}, "B3LYP-D4_harmonic_wavenumbers_cm⁻¹": "70i 39 55 96 116 131 140 146 160 164 196 200 209 226 229 240 254 258 296 314 327 354 372 403 457 467 477 488 570 578 595 647 662 684 693 706 755 759 826 874 878 987 1056 1100 1127 1162 1280 1395 1502 1544 1564 1582 1587 1589 1610 1690 3285 3367 3386 3584 3651 3723 3727 3729 3775 3796 3802 3804 3822", "B3LYP-D4_atoms_Å": "Ga 0.000 0.000 0.000; C 1.329 2.071 -3.235; N 0.087 1.798 -3.744; C -0.578 1.083 -2.796; N -1.815 0.595 -2.898; N 0.249 0.942 -1.754; N 1.448 1.566 -2.043; H 2.091 2.632 -3.773; H -2.402 0.846 -3.686; H -2.209 0.146 -2.064; O -0.338 1.780 1.011; O 0.655 -1.806 -0.773; O 2.001 0.366 0.259; O -1.809 -0.355 -0.261; O 0.158 -0.862 1.888; H 0.003 -2.527 -0.735; H -2.173 -0.968 0.393; H 0.245 1.983 1.763; H 2.260 0.785 1.097; H -0.588 -0.669 2.482; H -0.274 2.076 -4.657; H -1.249 1.874 1.338; H 1.485 -2.166 -0.413; H 0.253 -1.831 1.885; H 2.263 0.978 -0.477", "its_clusters_with_outer_waters": [{"hydrogen_bonds_given_to_the_outer_waters": 8, "hydrogen_bonds_taken_from_them": 2, "ωB97M-V_charge_on_them_e": 0.58, "B3LYP-D4_bonds_to_the_centre_Å": {"ring N (like atom 1) of C₂H₄N₄": [2.03], "OH": [1.914], "H₂O": [2.013, 2.05, 2.053, 2.065]}, "ωB97M-V_chemical_potential_less_that_with_no_outer_waters_kJ_per_mol": -45.6}], "the_first_cluster's_B3LYP-D4_atoms_Å": "Ga 0.000 0.000 0.000; C 1.269 2.022 -3.320; N 0.086 1.603 -3.864; C -0.538 0.875 -2.900; N -1.711 0.239 -3.028; N 0.247 0.869 -1.818; N 1.390 1.594 -2.096; H 1.996 2.628 -3.856; H -2.321 0.478 -3.804; H -2.104 -0.138 -2.157; O -0.508 1.830 0.812; O 0.602 -1.818 -0.732; O 1.981 0.472 0.264; O -1.834 -0.450 -0.316; O 0.096 -0.671 1.895; H 0.042 -2.560 -0.372; H -2.040 -1.333 0.025; H -0.192 2.002 1.746; H 2.250 0.928 1.126; H -0.788 -0.632 2.356; H -0.270 1.792 -4.825; H -1.490 1.899 0.874; H 1.532 -2.043 -0.468; H 0.500 -1.571 2.062; H 2.224 1.063 -0.486; O 0.071 5.061 3.795; H 0.271 5.319 4.709; H -0.812 5.428 3.626; O -2.879 -2.872 1.912; H -3.701 -2.711 1.424; H -2.695 -2.030 2.387; O 1.204 -4.202 4.740; H 2.080 -4.173 5.158; H 0.622 -3.743 5.367; O 1.198 -3.065 2.234; H 1.196 -3.474 3.132; H 0.553 -3.566 1.687; O 3.060 -2.200 0.370; H 3.017 -1.229 0.466; H 2.579 -2.545 1.155; O -2.283 -0.420 3.087; H -2.011 0.019 3.924; H -2.719 0.268 2.537; O -3.168 1.290 1.092; H -4.005 1.622 0.738; H -2.832 0.582 0.461; O 2.708 1.631 2.489; H 3.118 0.995 3.094; H 1.851 1.892 2.914; O -0.789 -3.779 0.456; H -1.035 -4.601 0.006; H -1.597 -3.470 0.946; O -0.841 2.116 -6.444; H -0.983 1.312 -6.968; H -1.694 2.579 -6.473; O 0.250 2.372 3.309; H -0.227 1.876 4.012; H 0.159 3.332 3.528; O -1.154 0.906 5.236; H -0.595 0.347 5.799; H -1.699 1.419 5.853"}], "run_times": ["a search by a learned potential (OrbMol-v2, with a cheap continuum), with single points by B3LYP-D4 in C-PCM water in PySCF, 3 runs (3 to 22 atoms): 18 to 231 s each on 8 vCPUs (AMD EPYC).", "relaxation of the likeliest forms by B3LYP-D4 in C-PCM water, in PySCF, 2 runs (19 to 25 atoms): 287 to 880 s each on 8 vCPUs (AMD EPYC).", "a search by a learned potential (OrbMol-v2, with a cheap continuum), with single points and forces by B3LYP-D4 in C-PCM water in PySCF, 2 runs (22 to 25 atoms): 124 to 1,051 s each on 8 vCPUs (AMD EPYC, Intel Xeon).", "relaxation of the likeliest forms by B3LYP-D4 in C-PCM water, in PySCF, 2 runs (3 to 9 atoms): 17 to 46 s each on 4 vCPUs (AMD EPYC).", "vibrations by B3LYP-D4 in C-PCM water, in PySCF, 2 runs (3 to 9 atoms): 5 to 106 s each on 4 vCPUs (AMD EPYC).", "def2-TZVPD single points in PySCF, in four functionals in SMD water, and in ωB97M-V also in C-PCM and a vacuum, 9 runs (3 to 25 atoms): 11 to 1,260 s each on 4 vCPUs (AMD EPYC, Intel Xeon).", "vibrations by B3LYP-D4 in C-PCM water, in PySCF, 2 runs (19 to 25 atoms): 291 to 900 s each on 16 vCPUs (AMD EPYC, Intel Xeon).", "a search of outer waters by a learned potential (OrbMol-v2, with a cheap continuum), 7 runs (45 to 61 atoms): 541 to 1,662 s each on 32 vCPUs (AMD EPYC, Intel Xeon).", "relaxation with outer waters by B3LYP-D4 in C-PCM water, in PySCF, 7 runs (45 to 61 atoms): 296 to 1,624 s each on 16 vCPUs (AMD EPYC, Intel Xeon).", "vibrations with outer waters by B3LYP-D4 in C-PCM water, in PySCF, 12 runs (45 to 61 atoms): 1,395 to 2,632 s each on 32 vCPUs (AMD EPYC, Intel Xeon).", "def2-TZVPD single points in PySCF, in three functionals in SMD water, 6 runs (45 to 55 atoms): 493 to 1,044 s each on 16 vCPUs (AMD EPYC).", "def2-TZVPD single points in PySCF, in three functionals in SMD water (61 atoms): 1,172 s on 32 vCPUs (Intel Xeon)."]}